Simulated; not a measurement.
{"material": "amorphous SiO₂/largely crystalline HfO₂ with an oxide layer of 50% La and 50% Mg", "family": "dipole layers between amorphous silica and largely crystalline hafnia", "design": {"dopant": "La", "codopant": "Mg", "share": 50}, "added_cations_1e14_per_cm2": {"La": 3.63, "Mg": 3.63}, "method": "Learned potentials made this structure. NEP89 quenched the two films, and PET-MAD relaxed them, and then, with every mass set to 25 u, melted the middle of the stack at 5000 K, held it at 3200 K for 4.5 ps, cooled it to 1400 K in 9 ps and then to 100 K, and relaxed it. r²SCAN at 500 eV (PAW, Γ point, dipole correction) then relaxed it for up to 12 steps, towards 0.12 eV/Å. Atoms tagged 0 stayed where the potentials put them, and those tagged 2 moved as one body. The undoped stacks' and crystalline oxides' values were calculated beforehand in the DFT code, with the same PAW files. A threshold shift is the vacuum step of a blank, which is the same stack with a layer of HfO₂, less this stack's.", "check_against_measurements": "This method missed its check: for six elements, differences between mean shifts were 0.32 V off, where 0.25 was allowed and predicting no change gives 0.44. That supports a large change's direction, and not its size. The other quantities are unchecked.", "limits": "There is no silicon channel, gate metal or fixed charge, and the layer was put at the interface by hand. The potentials have no explicit long-range electrostatics. PET-MAD's energies favour large dipoles more than r²SCAN's do, so it probably exaggerates differences between layers. The slab's free faces can set its gap. The melt's height is fixed by an assumed volume for each oxide, which the added thickness mostly repeats.", "note": "This is one small glass. Its step scatters from glass to glass by 0.6 to 1.2 V, depending on the layer, so only the mean of many is a prediction. A state's shares are as the DFT code divides it among the atoms, and another division would give other shares.", "zero_of_the_shifts": "The blank only adds HfO₂ to HfO₂, which should shift nothing, yet its vacuum step lies 0.26 ± 0.05 V from that of the stack with no layer, for an unknown cause. So the zero of these shifts is unsure by about that much, and those from the blank were mostly more negative than the measured ones.", "threshold_shift_of_all_cells_V": {"mean": -0.512, "standard_error": 0.077, "cells": 128, "mean_from_the_stack_with_no_layer": -0.247}, "r2SCAN": {"vacuum_step_hafnia_less_silica_eV": -1.23, "slab_gap_eV": 4.018, "highest_filled_state_shares": {"O": 0.93, "Si": 0.02, "Hf": 0.0, "Mg": 0.01, "La": 0.03}, "lowest_empty_state_shares": {"O": 0.46, "Si": 0.01, "Hf": 0.35, "Mg": 0.04, "La": 0.14}, "threshold_shift_V": 0.001, "largest_force_left_eV_per_angstrom": 0.407, "dopants": {"La": {"effective_coordination_number": 5.05, "oxygen_bond_angstrom": 2.437, "share_of_its_oxygens_on_Si": 0.61, "share_of_its_oxygens_on_Hf": 0.33}, "Mg": {"effective_coordination_number": 4.3, "oxygen_bond_angstrom": 2.038, "share_of_its_oxygens_on_Si": 0.4, "share_of_its_oxygens_on_Hf": 0.53}}, "Si_O_Si_bridges": 41, "oxygens_on_one_Si": 14, "O_O_bonds": 0}, "structure_from_the_learned_potentials": {"cell_angstrom": [10.5, 10.5, 29.0], "elements": "O Si O O Si Si O O O O O Si O Si O Si O O Si O O O O Si Si O Si O Si O Si O O O Si Si O O Si O O O Si O Si O Si Si Si O O O Si Si O O O Si O O O O O O O Si O O O O O O O O O Hf Hf O O O O O O O O Hf O O O O O O O Hf O O O O O O Hf Hf O O O O Hf O Hf Hf O O O Hf Hf O O O O Hf O O O Hf O Hf O O O Hf Hf Hf O Hf O Hf O Hf Hf Hf Hf O O Hf O Mg O O O Mg O Mg La O Mg O O La La La O O", "tags": "100000110010011000101101101111001010101110010001001100001110001000001010212211122222122112221212211112211111122111121221112122222222221111221111111111111111111111", "positions_angstrom": [[8.536, 9.201, 9.871], [5.124, 1.172, 6.476], [5.323, 3.706, 8.813], [8.865, 1.651, 6.178], [7.66, 2.62, 6.697], [10.136, 1.412, 7.148], [10.216, 4.118, 10.393], [7.163, 10.464, 11.51], [8.237, 4.099, 6.445], [4.528, 6.225, 8.819], [1.3, 5.33, 12.373], [8.641, 9.618, 8.305], [7.549, 8.554, 5.454], [5.773, 2.758, 16.273], [2.977, 2.749, 12.216], [0.167, 6.698, 8.84], [8.772, 8.165, 7.603], [3.753, 8.69, 9.28], [3.089, 10.226, 9.748], [9.89, 0.076, 8.027], [1.227, 2.073, 10.256], [5.229, 2.494, 17.8], [0.75, 8.021, 8.043], [10.488, 5.335, 11.391], [2.042, 10.106, 12.816], [2.434, 0.303, 8.339], [7.302, 8.921, 10.942], [7.56, 8.028, 12.264], [2.75, 2.506, 10.664], [3.181, 3.978, 10.006], [5.025, 7.752, 8.864], [9.002, 6.321, 5.635], [6.306, 2.121, 10.575], [10.246, 2.674, 8.177], [0.73, 1.842, 14.471], [6.013, 2.256, 9.01], [1.123, 8.836, 13.182], [3.163, 4.462, 7.416], [10.259, 2.607, 9.849], [0.644, 3.467, 14.151], [0.584, 5.978, 14.87], [3.552, 1.296, 6.095], [1.809, 5.321, 7.114], [1.107, 0.955, 13.167], [9.44, 5.14, 6.663], [1.423, 5.681, 8.667], [2.34, 0.419, 6.729], [1.505, 4.933, 14.007], [8.935, 7.883, 5.995], [7.305, 10.165, 7.581], [2.303, 9.909, 11.15], [3.067, 4.928, 14.453], [4.047, 4.688, 8.808], [1.264, 8.144, 6.494], [5.156, 1.198, 8.113], [0.493, 4.634, 6.393], [6.143, 8.173, 10.016], [7.611, 1.535, 11.41], [9.029, 1.775, 10.572], [9.471, 5.82, 8.141], [0.996, 1.225, 6.324], [10.416, 8.448, 5.59], [9.253, 5.466, 12.408], [2.024, 6.709, 6.248], [6.22, 2.295, 5.985], [6.49, 9.203, 6.533], [7.465, 2.416, 8.301], [5.609, 8.139, 7.388], [10.46, 6.739, 10.466], [2.268, 9.375, 6.207], [3.713, 1.224, 10.212], [5.518, 10.246, 5.798], [4.401, 4.939, 23.496], [3.034, 4.976, 19.688], [6.885, 10.188, 21.729], [8.36, 3.188, 23.116], [9.604, 6.641, 19.366], [5.371, 8.423, 19.954], [5.652, 9.975, 17.802], [1.635, 3.185, 21.73], [4.403, 8.437, 23.493], [6.882, 3.189, 21.733], [9.608, 3.196, 21.528], [4.403, 1.438, 23.493], [0.264, 0.003, 17.64], [5.77, 4.939, 22.023], [4.36, 10.19, 21.536], [8.322, 6.437, 14.826], [7.035, 1.722, 16.272], [1.635, 6.684, 21.732], [1.961, 1.433, 23.543], [9.655, 1.44, 23.482], [0.331, 6.492, 17.758], [0.522, 4.935, 22.015], [0.338, 4.999, 19.869], [7.215, 8.439, 23.544], [1.96, 4.932, 23.545], [0.396, 1.481, 19.808], [10.276, 8.614, 15.782], [5.562, 1.34, 19.9], [1.673, 1.553, 17.898], [0.525, 8.434, 22.013], [4.357, 6.69, 21.538], [0.265, 3.274, 17.908], [7.497, 2.382, 12.771], [7.766, 3.241, 18.174], [6.902, 1.239, 18.318], [8.243, 10.082, 17.956], [6.542, 8.313, 16.919], [0.525, 1.434, 22.012], [7.216, 1.437, 23.543], [8.372, 1.41, 19.725], [5.556, 6.675, 17.93], [9.694, 10.372, 19.413], [4.108, 3.097, 19.426], [1.961, 8.436, 23.544], [6.04, 4.396, 16.322], [6.884, 6.688, 21.734], [1.638, 10.185, 21.727], [1.664, 4.903, 18.209], [9.754, 1.333, 14.996], [3.019, 1.353, 19.496], [9.654, 4.94, 23.489], [9.388, 3.233, 19.415], [9.655, 8.436, 23.484], [8.361, 6.686, 23.117], [4.355, 3.193, 21.538], [9.608, 6.689, 21.528], [7.213, 4.938, 23.546], [3.106, 3.184, 23.122], [8.361, 10.186, 23.114], [5.772, 1.437, 22.022], [9.611, 10.188, 21.528], [3.108, 10.184, 23.119], [10.376, 8.477, 19.803], [6.89, 5.112, 18.245], [2.962, 8.415, 19.077], [4.149, 6.778, 19.365], [3.107, 6.684, 23.122], [5.773, 8.438, 22.021], [4.196, 10.076, 19.267], [5.577, 4.775, 19.74], [8.34, 5.087, 19.672], [9.208, 10.244, 16.097], [6.234, 5.127, 13.485], [4.387, 5.793, 15.84], [4.734, 2.322, 15.132], [1.745, 1.618, 15.735], [5.464, 7.484, 15.476], [3.509, 0.774, 15.375], [3.006, 6.262, 17.362], [6.649, 7.038, 13.887], [1.882, 8.423, 16.915], [7.646, 9.188, 15.511], [9.649, 6.735, 16.182], [3.314, 10.219, 13.793], [3.048, 10.494, 17.318], [9.789, 7.697, 13.289], [4.928, 3.388, 13.002], [8.312, 4.213, 14.081], [2.816, 3.284, 17.798], [8.133, 6.905, 17.788]]}, "structure_after_r2SCAN": {"cell_angstrom": [10.5, 10.5, 29.0], "elements": "O Si O O Si Si O O O O O Si O Si O Si O O Si O O O O Si Si O Si O Si O Si O O O Si Si O O Si O O O Si O Si O Si Si Si O O O Si Si O O O Si O O O O O O O Si O O O O O O O O O Hf Hf O O O O O O O O Hf O O O O O O O Hf O O O O O O Hf Hf O O O O Hf O Hf Hf O O O Hf Hf O O O O Hf O O O Hf O Hf O O O Hf Hf Hf O Hf O Hf O Hf Hf Hf Hf O O Hf O Mg O O O Mg O Mg La O Mg O O La La La O O", "tags": "100000110010011000101101101111001010101110010001001100001110001000001010212211122222122112221212211112211111122111121221112122222222221111221111111111111111111111", "positions_angstrom": [[8.542, 9.24, 9.868], [5.124, 1.172, 6.476], [5.323, 3.706, 8.813], [8.865, 1.651, 6.178], [7.66, 2.62, 6.697], [10.136, 1.412, 7.148], [10.107, 4.108, 10.252], [7.161, 10.483, 11.528], [8.237, 4.099, 6.445], [4.528, 6.225, 8.819], [1.291, 5.259, 12.107], [8.641, 9.618, 8.305], [7.549, 8.554, 5.454], [6.092, 2.533, 15.791], [2.94, 2.682, 12.232], [0.167, 6.698, 8.84], [8.772, 8.165, 7.603], [3.753, 8.69, 9.28], [3.046, 10.162, 9.723], [9.89, 0.076, 8.027], [1.196, 2.072, 10.26], [5.444, 2.403, 17.295], [0.75, 8.021, 8.043], [10.414, 5.293, 11.249], [2.154, 9.879, 12.673], [2.434, 0.303, 8.339], [7.298, 8.959, 10.906], [7.639, 8.032, 12.163], [2.72, 2.441, 10.683], [3.226, 3.921, 10.028], [5.025, 7.752, 8.864], [9.002, 6.321, 5.635], [6.28, 2.102, 10.567], [10.246, 2.674, 8.177], [0.758, 1.689, 14.094], [6.013, 2.256, 9.01], [1.524, 8.514, 13.304], [3.163, 4.462, 7.416], [10.232, 2.575, 9.823], [0.626, 3.32, 13.756], [0.561, 5.793, 14.582], [3.552, 1.296, 6.095], [1.809, 5.321, 7.114], [1.096, 0.651, 12.884], [9.44, 5.14, 6.663], [1.423, 5.681, 8.667], [2.34, 0.419, 6.729], [1.504, 4.78, 13.697], [8.935, 7.883, 5.995], [7.305, 10.165, 7.581], [2.176, 9.698, 11.012], [3.055, 4.831, 14.109], [4.047, 4.688, 8.808], [1.264, 8.144, 6.494], [5.156, 1.198, 8.113], [0.493, 4.634, 6.393], [6.142, 8.203, 9.995], [7.606, 1.548, 11.396], [9.013, 1.732, 10.543], [9.471, 5.82, 8.141], [0.996, 1.225, 6.324], [10.416, 8.448, 5.59], [9.202, 5.427, 12.268], [2.024, 6.709, 6.248], [6.22, 2.295, 5.985], [6.49, 9.203, 6.533], [7.465, 2.416, 8.301], [5.609, 8.139, 7.388], [10.408, 6.761, 10.436], [2.268, 9.375, 6.207], [3.659, 1.13, 10.267], [5.518, 10.246, 5.798], [4.541, 4.733, 22.977], [3.191, 4.799, 19.143], [7.025, 9.982, 21.21], [8.5, 2.982, 22.596], [9.804, 6.436, 18.893], [5.552, 8.22, 19.379], [5.669, 9.923, 17.34], [1.775, 2.979, 21.211], [4.543, 8.231, 22.974], [7.022, 2.983, 21.214], [9.748, 2.991, 21.009], [4.543, 1.232, 22.974], [0.142, 0.072, 17.102], [5.91, 4.733, 21.504], [4.5, 9.984, 21.017], [8.342, 6.38, 14.584], [7.236, 1.356, 15.859], [1.775, 6.479, 21.213], [2.101, 1.227, 23.024], [9.795, 1.234, 22.963], [0.544, 6.365, 17.297], [0.662, 4.73, 21.496], [0.527, 4.777, 19.356], [7.355, 8.233, 23.025], [2.1, 4.727, 23.026], [0.537, 1.277, 19.314], [10.29, 8.551, 15.389], [5.659, 1.204, 19.421], [1.757, 1.372, 17.411], [0.665, 8.228, 21.494], [4.497, 6.484, 21.018], [0.398, 3.128, 17.363], [7.519, 2.495, 12.684], [7.961, 2.982, 17.73], [7.022, 1.044, 17.942], [8.232, 9.758, 17.586], [6.58, 8.222, 16.669], [0.665, 1.228, 21.493], [7.356, 1.231, 23.024], [8.514, 1.183, 19.289], [5.751, 6.39, 17.416], [9.796, 10.149, 18.909], [4.248, 2.904, 18.905], [2.101, 8.23, 23.024], [6.603, 4.106, 15.799], [7.024, 6.482, 21.214], [1.778, 9.98, 21.208], [1.838, 4.734, 17.651], [9.77, 1.23, 14.585], [3.146, 1.154, 18.988], [9.794, 4.734, 22.97], [9.586, 3.011, 18.912], [9.795, 8.231, 22.965], [8.501, 6.48, 22.598], [4.495, 2.988, 21.019], [9.748, 6.483, 21.009], [7.353, 4.732, 23.027], [3.246, 2.978, 22.603], [8.501, 9.981, 22.594], [5.912, 1.232, 21.502], [9.751, 9.983, 21.009], [3.248, 9.978, 22.6], [10.545, 8.29, 19.322], [7.102, 4.878, 17.805], [3.139, 8.176, 18.464], [4.306, 6.559, 18.811], [3.247, 6.478, 22.603], [5.913, 8.233, 21.502], [4.224, 9.865, 18.759], [5.742, 4.562, 19.259], [8.544, 4.846, 19.198], [9.131, 10.164, 15.687], [5.885, 5.394, 13.498], [4.656, 5.705, 15.144], [4.983, 2.256, 14.674], [1.847, 1.546, 15.283], [5.323, 7.628, 15.239], [3.666, 0.778, 14.977], [3.189, 6.052, 16.793], [6.692, 7.232, 13.771], [2.199, 8.119, 16.018], [7.641, 8.949, 15.13], [9.696, 6.726, 15.91], [3.513, 10.168, 13.45], [3.05, 10.29, 16.793], [9.888, 7.656, 13.068], [4.945, 3.586, 12.658], [8.469, 4.187, 14.052], [2.954, 3.064, 17.305], [8.301, 6.729, 17.447]]}, "run_times": ["melt and quench of 2 cells with the learned potential PET-MAD, 64 runs (162 atoms): 2,331 to 4,431 s each on 4 vCPUs (AMD EPYC, Intel Xeon).", "r²SCAN relaxation, 128 runs (162 atoms): 132 to 919 s each on 16 vCPUs (AMD EPYC, Intel Xeon).", "HSE06 single point, 4 runs (162 atoms): 407 to 680 s each on 16 vCPUs (AMD EPYC, Intel Xeon)."]}